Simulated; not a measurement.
{"formula": "CaSc2Zn3", "space_group": "P4/mmm", "property": "optical response and colour of a metal", "method": {"name": "r²SCAN", "program": "dft", "known_error": "In our tests on 21 metals, its reflectance near 633 nm missed the measured one by 4 percentage points in the median, but by 19 to 28 in copper, TiN and AuAl₂, and in an earlier test by 38 in VN."}, "notes": ["The spectrum is that of independent particles, without local fields or spin–orbit coupling. The free electrons' damping isn't calculated, but taken as 0.1 eV. The transitions between bands are smeared by 0.1 eV, and their lifetimes, which would smooth peaks and dips, are left out.", "A reflectance is a flat surface's at normal incidence, and the colour is that of its mirror reflection in daylight. They and ε are means over polarisations. The film is free-standing and has that mean ε, and the sunlight is AM1.5G. The sphere is far smaller than the wavelength, and a value for a range is a mean over photon energy. The dip is the lowest clear local minimum from 390 to 750 nm, and its place is only rough.", "The lowest plasmon is taken as the first energy at which ε₁ rises through zero with an ε₂ under 2, or under 5 if that zero is sharp. The strongest peak of energy loss can lie far higher. Over 8 eV ε₁ often grazes zero, so the plasmon can be many eV wide, and another zero could have counted. Its energy hasn't been tested against measurement."], "structure": {"cell": {"a": 3.423, "c": 10.317}, "sites": [["Ca", "1a", 0, 0, 0], ["Sc", "2g", 0, 0, 0.3422], ["Zn", "1d", 0.5, 0.5, 0.5], ["Zn", "2h", 0.5, 0.5, 0.1974]], "relaxed_in": "r²SCAN", "starting_structure": "a calculated one from the Alexandria database"}, "values": {"unscreened_plasma_energy_of_free_electrons_eV": 4.02, "least_unscreened_plasma_energy_over_polarisations_eV": 2.81, "polarisation_of_plasmon_and_onset": "across c", "lowest_plasmon_eV": 12.63, "interband_onset_eV": null, "reflectance_percent": {"450 nm": 47, "550 nm": 46, "633 nm": 47, "650 nm": 49}, "permittivity_at_633_nm": {"ε1": -0.92, "ε2": 12}, "dip_in_reflectance": {"wavelength_nm": 600, "reflectance_percent": 45}, "interband_ε2": {"0.5 eV": 63, "0.75 eV": 26, "1 eV": 19, "1.25 eV": 15, "1.5 eV": 17, "2 eV": 12, "3 eV": 11, "5 eV": 5.8}, "plasmonic_quality_−ε1/ε2_at_633_nm": 0.08, "colour_CIELAB": {"L*": 74, "a*": -1, "b*": -1, "C*": 1}, "sunlight_absorbed_by_an_opaque_piece_percent": 44, "daylight_through_a_10_nm_film_percent": 33, "width_of_hyperbolic_range_eV": 0.0, "absorption_of_a_small_sphere_in_water_um2_per_um3": {"400 to 700 nm": 20, "700 to 1350 nm": 8.2}, "mean_interband_ε2_from_800_to_2500_nm": 24}, "ground_state": {"method": "r²SCAN", "program": "dft", "energy_above_hull_meV_per_atom": 14, "magnetic_order": "none"}, "notes_on_the_results": {"notes": ["The free electrons' plasma energy is 4.02 eV (4.5 across c and 2.8 along c). The plasmon is given for light polarised across c, where the crystal conducts best. That polarisation's ε₁ first rises through zero at 1.25 eV, but with an ε₂ of 14 that is too damped to count as a plasmon. The lowest zero that is sharp, or has little loss, is the plasmon at 12.63 eV.", "For light polarised across c, the ε₂ of the transitions between bands is already over 1 at 0.3 eV, the lowest energy that is looked at, so no onset is given. A clear window, in which it stays under 1 just above the plasmon, is looked for only where the plasmon lies under 5 eV.", "At 633 nm, depending on the polarisation, it reflects 46% across c and 50% along c, a contrast of 4 points.", "The absorption of a small sphere of it in water has no strong, clear peak between 0.5 and 5 eV, but rises to 76 μm² per μm³ by 5 eV. The sphere's plasmon needs ε₁ near −3.5 and a small ε₂.", "From 5.41 eV to 5.95 eV, ε₁ is negative for one polarisation and positive for another, and that is the widest of several such stretches. But to count as hyperbolic it has to be larger in size than ε₂ in both, and no such range is 0.05 eV wide. Within that stretch it comes nearest at 5.68 eV, where ε is −1.3 + 6.6i across c and 1.1 + 5.7i along c."]}, "run_times": {"this_property": ["r²SCAN single point with independent-particle optics (6 atoms, 486 k-points, 87 bands, k·p interpolation between the k-points): 41 s on 4 vCPUs (AMD EPYC)."]}}